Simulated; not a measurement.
{"formula": "NaLiNpS3", "space_group": "P2_1/m", "property": "refractive index and optical absorption", "method": {"name": "r²SCAN by independent particles, moved to HSE06's gap, without excitons, local fields, phonons or spin–orbit coupling", "program": "dft", "known_error": "We have no test on magnets, and in our tests on 54 other crystals with direct gaps over 1.2 eV, it missed the refractive index measured below the gap by 3% on average."}, "notes": ["Spin–orbit coupling, which is left out, splits a partly filled f shell, and may change the gap and this spectrum markedly.", "The onsets share the error of HSE06's gap. We have no test on such magnets, and in our tests on four magnetic dioxides of actinides HSE06 missed the measured gap by 0.3 eV on average.", "The remaining notes are on the crystal's structure and ground state.", "A partly filled 5f shell has several states in r²SCAN, and a calculation can end in one that is up to 0.1 eV per atom above the lowest, with another gap and another ranking of the magnetic orders.", "The ground state's moments on neptunium are the spins alone, without the orbital moments that spin–orbit coupling brings. The real moments on neptunium, and their order, may be quite different, or they may vanish.", "r²SCAN puts the filled 5f levels of neptunium too high and the empty ones too low, so the real gap may be much wider than r²SCAN's.", "With spin–orbit coupling a gap in r²SCAN is usually too narrow, so it needn't be nearer the real one than the gap without.", "r²SCAN can choose the wrong magnetic order, or give one to a crystal that really has none."], "caution": "Some of these results are doubtful; see the notes after them.", "values": {"refractive_index_at_long_wavelengths": 2.28, "electronic_permittivity": 5.2, "refractive_index_at_589_nm": 2.45, "refractive_index_at_589_nm_by_polarisation": {"at 30° from a": 2.27, "at 33° from c": 2.5, "along b": 2.55}, "birefringence_at_long_wavelengths": 0.193, "birefringence_at_589_nm": 0.278, "abbe_number": null, "onset_of_direct_absorption_at_1_per_μm_eV": 2.54, "onset_above_band_gap_eV": 0.12, "onset_of_direct_absorption_at_10_per_μm_eV": 2.75, "direct_absorption_at_589_nm_per_μm": 0, "efficiency_of_an_ideal_solar_cell_0.5_μm_thick_by_direct_absorption_percent": 11.0}, "structure": {"cell": {"a": 6.891, "b": 4.029, "c": 9.469, "beta": 92.88}, "sites": [["Na", "2e", 0.0895, 0.25, 0.1792], ["Li", "2e", 0.7969, 0.25, 0.4755], ["Np", "2e", 0.4042, 0.25, 0.8146], ["S", "2e", 0.0835, 0.25, 0.6619], ["S", "2e", 0.4506, 0.25, 0.3312], ["S", "2e", 0.7243, 0.25, 0.0083]], "relaxed_in": "r²SCAN", "starting_structure": "a calculated one from the Alexandria database"}, "ground_state": {"method": "r²SCAN", "program": "dft", "energy_above_hull_meV_per_atom": 33, "magnetic_order": "antiferromagnetic"}, "notes_on_the_results": {"notes": ["Every transition is moved up by 1.36 eV, which makes the least direct gap 2.54 eV, as in HSE06. The band gap in HSE06 is 2.42 eV, and without phonons nothing is absorbed between the two.", "The transition across r²SCAN's least direct gap is weak: its Kane energy 2|p|²/m is 0.02 eV, as a mean over polarisations. That is summed over the 2 transitions within about 0.03 eV of the lowest. The first transition at that point whose mean Kane energy is 1 eV or more lies 2.91 eV higher.", "The polarisations' onsets lie close together: their spread, from where one reaches 1 per μm to where all do, is 0.07 eV.", "Up to 10 eV, the mean ε₂, smoothed by 0.1 eV, has peaks of 1.8 at 2.8 eV, 5.1 at 6.2 eV and 6.4 at 9.5 eV.", "The mean index rises by 0.2817 from 656 to 486 nm, for an Abbe number of 5.1, which doesn't count, since the crystal absorbs at or near those wavelengths.", "Sunlight (AM1.5G) offers 7.3 mA/cm² above the band gap of 2.42 eV, of which a film 500 nm thick on a mirror, with no reflection at its front, absorbs 5.6 by direct transitions. With only the radiative loss of a perfect absorber with that gap, a film's efficiency would be 11.0%. That is as uncertain as the absorption near the edge.", "The shift exceeds the gap that it corrects, so the strength of the absorption near the edge is uncertain. Where that absorption is strong, the index is uncertain too, even at long wavelengths. In a magnet one shift for all transitions is crude, and those within an ion's own shell, which colour many such crystals, are missing. With Np, spin–orbit coupling could lower the edge by anything from almost nothing to about 1.2 eV, and no value from this spectrum is corrected for that. If p, d or f levels of Np form a band edge, spin–orbit coupling mixes them, which can brighten a weak or forbidden transition, though not one that parity forbids. r²SCAN misplaces the f levels of Np, so the transitions from or to them are unreliable."]}, "run_times": {"this_property": ["HSE06 single point with band energies (24 atoms, 18 k-points, bands at 12 k-points, spin-polarised): 18 min on 16 vCPUs (AMD EPYC).", "HSE06 single point with band energies (24 atoms, 18 k-points, bands at 12 k-points, spin-polarised): 9.1 min on 32 vCPUs (AMD EPYC).", "PBEsol+U single point, 2 runs (24 atoms, 8 k-points, spin-polarised): 9 to 41 s each on 4 vCPUs.", "PBEsol+U search for the lowest filling of the orbitals (24 atoms, 8 k-points, spin-polarised, light settings): 12 min on 4 vCPUs (Intel Xeon).", "r²SCAN single point with independent-particle optics, 2 runs (24 atoms, 80 k-points, spin-polarised): 1.8 min (1 k-point for the optics, 83 empty bands) and 18 min (147 empty bands, k·p interpolation between the k-points) on 16 vCPUs.", "Together these used 16 vCPU-hours."]}}